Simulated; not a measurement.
{"formula": "Mg3Al2Si3O12", "space_group": "Ia-3d", "property": "point defect", "of": {"defect": "Mn on Mg's site"}, "method": {"name": "HSE06 supercell at one k-point, with the atoms held where r²SCAN left them after a search in PBEsol, and corrected for its size", "program": "VASP 6.6.1, with our DFT code for the band gap and the permittivities, and pydefect 0.10.1 for the correction", "known_error": "Twelve levels of V to Ni in five semiconductors, none an oxide or halide, lay 0.2 eV too near the valence band on average and up to 0.75."}, "notes": ["VASP then ran HSE06 on five of the defect's structures and on the perfect cell, with the atoms held. Those are the states that were stable in r²SCAN or might become so, with any other spin that lay lowest in PBEsol but that neither of the two could hold, and the hybrid hasn't tested any other charge. The valence-band top is the perfect cell's highest level, moved by r²SCAN's step from its k-point to the true top, and the gap of 7.1 eV is HSE06's by our DFT code.", "Only the nearest neighbours are listed, so longer bonds may be left out.", "The remaining notes are on the crystal's structure and ground state.", "The gap in r²SCAN is typically 20 to 30% too narrow, by our tests."], "caution": "Some of these results are doubtful; see the notes after them.", "values": {"host_band_gap_eV": 7.05, "stable_charges": [2, 1, 0], "transition_levels": [{"charges": "+2/+1", "above_valence_band_eV": 0.12, "below_conduction_band_eV": 6.94}, {"charges": "+1/0", "above_valence_band_eV": 1.63, "below_conduction_band_eV": 5.43}]}, "structure": {"cell": {"a": 11.449}, "sites": [["Mg", "24c", 0.125, 0, 0.25], ["Al", "16a", 0, 0, 0], ["Si", "24d", 0.375, 0, 0.25], ["O", "96h", 0.033, 0.5506, 0.3467]], "relaxed_in": "r²SCAN", "starting_structure": "a measured one from the Crystallography Open Database"}, "ground_state": {"method": "r²SCAN", "program": "our DFT code", "energy_above_hull_meV_per_atom": 17, "magnetic_order": "none"}, "notes_on_the_results": {"notes": ["Charges from +5 to −1 were calculated, in a supercell of 80 atoms whose images lie 9.9 Å apart. There, at one mean-value k-point, away from Γ, VASP relaxed 44 defect structures with PBEsol, and then, with r²SCAN, the best at each charge that the defect held. A relaxation stops, often at its first step in the second functional, once it is predicted to gain under 4 meV more in the first or 8 meV in the second, and that gain is counted. One that runs out of steps may have up to 50 meV left. The size correction (after Kumagai and Oba) uses a static permittivity of 13.1.", "As the Fermi level rises through the gap, the defect's charge goes from +2 to +1, then 0. (+2/+1) lies 0.12 eV above the valence-band top and 6.94 eV below the conduction-band bottom. (+1/0) lies 1.63 eV above the valence-band top and 5.43 eV below the conduction-band bottom. No negative state was found to be stable in the gap (though the crossing (0/−1) lies only 0.39 eV inside the conduction band).", "Counting from the valence-band top, the study from r²SCAN's energies, in the same gap, has (+2/+1) at 0.80 eV; (+1/0) at 2.13 eV.", "At a charge of +2, with three unpaired electrons and 89% of the atoms' spin on one Mn, it has 6 O at 1.91 to 2.19 Å, where Mg had 8 O at 2.20 to 2.34 Å (of which 2 O are now 2.77 Å away), and lies 0.4 Å off the site. At a charge of +1, with four unpaired electrons and 94% of the atoms' spin on one Mn, it has 7 O at 1.98 to 2.52 Å, where Mg had 8 O at 2.20 to 2.34 Å (of which 1 O is now 2.55 Å away). At a charge of 0, with five unpaired electrons and 96% of the atoms' spin on one Mn, it has 8 O at 2.23 to 2.36 Å, where Mg had 8 O at 2.20 to 2.34 Å.", "In HSE06 some of the charge is in a band at a charge of +3, so that state is left out.", "At a charge of +3 and −1 at least one starting structure didn't settle, or rearranged the whole cell, and is left out. Where Mn has a partly filled d or f shell, its levels are less sure, since its structures and spins come from semilocal functionals, and a hybrid too can misplace such a shell. That near the valence-band top, and at so high a charge, (+2/+1) may not lie in the gap at all, given the error of the correction for the cell's size.", "In the study in r²SCAN, the last hole at a charge of +2 is bound hardly more deeply, if at all, than one that traps itself in the perfect crystal, which gains 1.09 eV with its self-interaction avoided. So it may belong or pass to the host, and that charge may not be stable. HSE06 often makes so wide a gap too narrow, by a few tenths of an eV or, in the widest, by over 2 eV, so levels may lie further from one edge or both than is given, and one just inside the true gap may be missed."]}, "run_times": {"this_property": ["Our DFT code, r²SCAN single point (80 atoms, 3×3×3 k-mesh): 8 s on 16 vCPUs (AMD EPYC).", "Our DFT code, HSE06 single point (80 atoms, 2×2×2 k-mesh): 2.9 min on 16 vCPUs (AMD EPYC).", "Our DFT code, r²SCAN single point with band energies (80 atoms, 3×3×3 k-mesh, bands at 4 k-points): 12 s on 16 vCPUs (AMD EPYC).", "Our DFT code, r²SCAN DFPT Γ-point phonons, permittivity and Born charges with their ground state (80 atoms, 3×3×3 k-mesh, further k-points of its own for the field's response): 2.5 min on 16 vCPUs (AMD EPYC).", "pydefect, finite-size charge corrections, 45 runs: 2 to 6 s each on 4 vCPUs (AMD EPYC), summing to 99 s.", "Its runs, timed or not, include those on the perfect crystal, and the semilocal search for the defect's structures."]}}